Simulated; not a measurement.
{"formula": "BiTaO4", "space_group": "Cm", "property": "band gap", "method": {"name": "HSE06, without phonons or spin–orbit coupling, but for the values that name the coupling", "program": "dft"}, "notes": ["The change that spin–orbit coupling makes to the gap is from HSE06 made self-consistent with it.", "Coordinates of k are in the reciprocal axes of the conventional cell."], "caution": "The crystal's structure or ground state is in some doubt; see the notes after the results.", "structure": {"cell": {"a": 11.804, "b": 3.92, "c": 3.974, "beta": 94.68}, "sites": [["Bi", "2a", 0, 0, 0], ["Ta", "2a", 0.2856, 0, 0.6418], ["O", "2a", 0.1245, 0, 0.6462], ["O", "2a", 0.2853, 0, 0.1779], ["O", "2a", 0.4601, 0, 0.7612], ["O", "2a", 0.8194, 0, 0.6981]], "relaxed_in": "r²SCAN", "starting_structure": "a calculated one from the Alexandria database"}, "values": {"band_gap_eV": 4.19, "gap_type": "indirect", "valence_top_at": "zone-boundary point k = (1, 0, −0.5)", "conduction_bottom_at": "zone-boundary point k = (1, 0, 0)", "least_direct_gap_eV": 4.75, "least_direct_gap_at": "zone-boundary point k = (1, 0, 0)", "band_gap_with_spin_orbit_eV": 3.87, "least_direct_gap_with_spin_orbit_eV": 4.43}, "measured": ["Measured on BiTaO4 (P-1): band gap 2.77 eV (powder, UV-visible diffuse reflectance).", "Measured on TaBiO4 (P-1): band gap 3.06 eV (powder, UV-vis diffuse reflectance).", "Measured on BiTaO4 (phase not stated): band gap 2.7 eV."], "ground_state": {"method": "r²SCAN", "program": "dft", "energy_above_hull_meV_per_atom": 87, "band_gap_eV": 3.33, "band_gap_with_spin_orbit_eV": 3.06, "magnetic_order": "none"}, "notes_on_the_results": {"notes": ["The remaining notes are on the crystal's structure and ground state.", "The crystal lies 87 meV per atom above another structure of this formula, a measured one (COD 1532721) in space group Pnna."], "on_the_method": {"known_error": "In our tests on 35 oxides of early transition metals to which it gave over 4 eV, HSE06's gap was always wider than the measured one, mostly an edge of absorption, by 1.0 eV on average."}}, "run_times": {"this_property": ["HSE06 single point with band energies, 2 runs (6 atoms): 8 s (36 k-points, bands at 3 k-points) and 10 s (60 k-points, bands at 5 k-points) on 16 vCPUs (AMD EPYC).", "HSE06+SOC single point with band energies (6 atoms, 36 k-points, bands at 3 k-points): 29 s on 16 vCPUs (AMD EPYC).", "Together these used 13 vCPU-minutes."]}}